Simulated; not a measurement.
{"formula": "ScSbTe3", "space_group": "Pnma", "property": "dielectric response", "method": {"name": "r²SCAN perturbation theory for the field, and r²SCAN+rVV10 finite displacements for the vibrations, at 0 K", "program": "dft", "known_error": "In our tests against measurements, in r²SCAN, electronic permittivities over 5, in transition metals' compounds, were typically 16% too high (12 crystals), and static ones from 20 to 40 were 16% off (20, mostly measured at room temperature)."}, "notes": ["In our tests on crystals that have gaps under 1.5 eV and no Pb or Bi, the electronic permittivity was up to 40% off.", "The indices and the reflectance, at normal incidence, hold well below the gap and above the vibrations, and the polarisability is by Clausius and Mossotti's relation. A single permittivity is a mean over directions, and the single index and the reflectance follow from the mean electronic permittivity. The principal indices are listed lowest first, and the birefringence is their spread.", "Tensors have x along a and y in the plane of a and b, and a Born tensor is that of the atom at its site's listed position, with a row for each direction of the field. An element's sites are numbered in the structure's order.", "The listed frequencies are harmonic, at Γ and transverse, with each degenerate set given once. Stability away from Γ wasn't calculated.", "The values leave out spin–orbit coupling.", "The remaining notes are on the crystal's structure and ground state.", "Without spin–orbit coupling, a narrow gap in r²SCAN+rVV10 of a compound of Sb, Te, Hg or Tl can be too wide as well as too narrow.", "With spin–orbit coupling a gap in r²SCAN+rVV10 is usually too narrow, so it needn't be nearer the real one than the gap without."], "caution": "Some of these results are doubtful; see the notes after them.", "structure": {"cell": {"a": 10.54, "b": 4.187, "c": 14.708}, "sites": [["Sc", "4c", 0.1518, 0.25, 0.0357], ["Sb", "4c", 0.047, 0.25, 0.6447], ["Te", "4c", 0.1666, 0.25, 0.4688], ["Te", "4c", 0.2885, 0.25, 0.2102], ["Te", "4c", 0.4944, 0.25, 0.6212]], "relaxed_in": "r²SCAN+rVV10", "starting_structure": "a calculated one from the Alexandria database"}, "values": {"static_permittivity": 26.7, "electronic_permittivity": 12.8, "ionic_permittivity": 13.9, "refractive_index": 3.58, "principal_refractive_indices": [3.44, 3.505, 3.791], "birefringence": 0.351, "reflectance_below_the_gap": 0.318, "electronic_polarisability_Å3_per_formula_unit": 30.9, "static_permittivity_tensor": [[19.0, 0, 0], [0, 26.4, 0], [0, 0, 34.8]], "electronic_permittivity_tensor": [[11.8, 0, 0], [0, 14.4, 0], [0, 0, 12.3]], "born_charges_e": [{"site": "Sc", "mean": 3.51, "tensor": [[4.46, 0, 1.06], [0, 4.42, 0], [0.69, 0, 1.66]]}, {"site": "Sb", "mean": 3.48, "tensor": [[1.85, 0, 0.24], [0, 4.27, 0], [0.27, 0, 4.32]]}, {"site": "Te1", "mean": -2.48, "tensor": [[-2.47, 0, -0.81], [0, -3.07, 0], [-0.07, 0, -1.91]]}, {"site": "Te2", "mean": -1.65, "tensor": [[-0.95, 0, 0.1], [0, -2.87, 0], [0.55, 0, -1.12]]}, {"site": "Te3", "mean": -2.86, "tensor": [[-2.89, 0, 0.27], [0, -2.75, 0], [0.26, 0, -2.95]]}], "infrared_active_frequencies_cm-1": [22, 29, 33, 54, 57, 75, 79, 87, 100, 108, 115, 117, 132, 140, 142, 167, 168, 172, 204, 204, 251, 255], "permittivity_that_each_adds": [0.68, 0.0, 5.84, 0.53, 0.59, 0.13, 0.01, 0.26, 0.03, 0.19, 0.0, 0.02, 1.51, 0.02, 0.51, 0.72, 0.01, 1.64, 0.91, 0.04, 0.2, 0.02], "other_optical_frequencies_cm-1": [24, 41, 44, 44, 46, 49, 52, 53, 55, 63, 63, 63, 85, 88, 90, 91, 92, 99, 104, 126, 129, 132, 133, 134, 141, 150, 167, 170, 172, 174, 175, 211, 211, 236, 242], "highest_polar_longitudinal_frequency_cm-1": 258}, "ground_state": {"method": "r²SCAN+rVV10", "program": "dft", "energy_above_hull_meV_per_atom": 21, "magnetic_order": "none"}, "notes_on_the_results": {"notes": ["The least direct gap is only 0.89 eV in r²SCAN+rVV10, whose gaps are usually too narrow, so the electronic permittivity and the figures that grow with it may be too large. In our tests r²SCAN's ε∞ was 7% above measurement in GaAs, but 29% in Cu₂O, whose band edge has d states.", "Of the 13.9 that the ions add to the mean permittivity, 5.84 comes from the vibration at 33 cm⁻¹ (kinetic energy 61% Te and 31% Sb), 1.64 from that at 172 cm⁻¹ (80% Sc and 19% Te) and 1.51 from that at 132 cm⁻¹ (56% Te and 42% Sb). The lowest vibration that adds 0.1 or more is at 22 cm⁻¹ (66% Te and 27% Sb), and adds 0.68. The polar vibrations' mean frequency, weighted by what each adds and taken over inverse squares, is 43 cm⁻¹.", "The lowest optical vibration's kinetic energy is 66% Te and 27% Sb, and the highest one's 81% Sc and 16% Te.", "The structure's symmetry forbids piezoelectricity.", "The remaining notes are on the crystal's structure and ground state.", "The ground state's band edges weren't searched for again with spin–orbit coupling, so its gap with that may be too wide."]}, "run_times": {"this_property": ["r²SCAN+rVV10 finite-difference Γ-point phonons with their ground state, 2 runs (20 atoms): 5.6 min (48 k-points) and 9.7 min (144 k-points) on 16 vCPUs (AMD EPYC).", "r²SCAN DFPT permittivity and Born charges with their ground state (20 atoms, 48 k-points, 180-point k-mesh for the density and further k-points of its own for the field's response): 9.1 min on 16 vCPUs (AMD EPYC).", "Together these used 6.5 vCPU-hours."]}}